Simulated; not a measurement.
{"formula": "CoPt2Cu", "space_group": "R-3m", "property": "magnetic moments under pressure", "method": {"name": "r²SCAN, from cells of slightly less and more volume with the shape and atoms relaxed, at 0 K", "program": "dft", "known_error": "In our tests of r²SCAN on three strongly magnetic metals, the net moment's fall with pressure was within 12% of the measured one in two of them, but three times too small in YFe₂, and in 29 crystals whose d ln m/d ln V was 1 or more, another meta-GGA found no magnetic order in half, and typically differed by a factor of two in the rest."}, "notes": ["The values leave out spin–orbit coupling.", "The remaining notes are on the crystal's structure and ground state.", "r²SCAN puts the magnetic metals Cr, Fe and Co too low in energy beside many of their compounds, so one that has been made can seem unstable, most of all where that element is among its competing phases.", "r²SCAN can give a metal moments that are too large, or that the real one lacks, and can choose the wrong order."], "values": {"log_moment_slope_with_log_volume": 0.29, "hydrostatic_bulk_modulus_GPa": 217}, "structure": {"cell": {"a": 2.708, "c": 25.597}, "sites": [["Co", "3a", 0, 0, 0], ["Pt", "6c", 0, 0, 0.2509], ["Cu", "3b", 0, 0, 0.5]], "relaxed_in": "r²SCAN", "starting_structure": "a calculated one from the Alexandria database"}, "ground_state": {"method": "r²SCAN", "program": "dft", "energy_above_hull_meV_per_atom": 60, "magnetic_order": "ferromagnetic"}, "notes_on_the_results": {"notes": ["With 2% less and more volume (steps of 0.02 in ln V), and the shape and atoms relaxed, in the same magnetic order, the pressure changes by +4.59 and −4.10 GPa, which is a bulk modulus of 217 GPa. Each 1% of volume changes a by 0.32% and c by 0.37%.", "The integral of the spin density's size, which is 0.71 μB per atom, changes by −0.63% when squeezed and by +0.52% when stretched, so d ln m/d ln V is 0.29. The net moment changes by −0.017 and +0.015 μB per formula unit.", "The remaining notes are on the crystal's structure and ground state.", "The crystal lies 60 meV per atom above another structure of this formula, one from Alexandria in space group P4/mmm."]}, "run_times": {"this_property": ["r²SCAN relaxation in a fixed cell, 7 runs (4 atoms, 4,563 k-points, spin-polarised): from 9 s (1 step) to 27 s (3 steps) on 16 vCPUs, summing to 1.9 min."]}}